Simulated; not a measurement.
{"formula": "Sc6Au2CO", "space_group": "Fm-3m", "property": "relaxed structure and formation energy", "method": {"name": "r²SCAN", "program": "our DFT code", "known_error": "On alloys and other crystals with few anions or none in our tests, it missed measured formation enthalpies by 0.05 eV per atom and volumes by 1.5% on average. Its competing phases and elements may have used any of our builds. Put on one zero, their energies agreed within 0.13 meV per atom in nine of ten, but about one magnetic run in fifty ended in another state."}, "notes": ["A learned potential took the relaxation's first steps, and DFT finished it. No distortion of lower symmetry was looked for, except any that an order of spins or orbitals brings, so the crystal may be unstable against one.", "The values with spin–orbit coupling rest on a further run, with no atom moved and the spins started along c. All the others leave it out. In our tests on six compounds, our DFT code and VASP differed by 0.01 eV per atom on average in the coupling's effect on the formation energy.", "The hull is built from a list of measured and predicted phases of these elements, in the same method. Most of those were relaxed by a learned potential and then loosely by DFT, which in a few left the potential's cell as it was.", "In our tests the cohesive energies of 22 transition metals missed by 0.4 eV per atom on average, and a compound carries its elements' errors in proportion.", "The states at the Fermi level are averaged over about 0.1 eV.", "Our list of phases has no other structure of this formula, so none was compared."], "caution": "Some of these results are doubtful; see the notes after them.", "structure": {"cell": {"a": 8.828}, "sites": [["Sc", "24e", 0.2481, 0, 0], ["Au", "8c", 0.25, 0.25, 0.25], ["C", "4a", 0, 0, 0], ["O", "4b", 0.5, 0.5, 0.5]], "relaxed_in": "r²SCAN", "before_relaxation": {"source": "a calculated one from the Alexandria database", "space_group": "Fm-3m", "cell": {"a": 8.878}, "sites": [["Sc", "24e", 0.2478, 0, 0], ["Au", "8c", 0.25, 0.25, 0.25], ["C", "4a", 0, 0, 0], ["O", "4b", 0.5, 0.5, 0.5]]}}, "values": {"formation_energy_eV_per_atom": -1.248, "energy_above_hull_meV_per_atom": 40, "cohesive_energy_eV_per_atom": 5.39, "band_gap_eV": 0.0, "states_at_fermi_level_per_eV_per_atom": 1.14, "unenhanced_sommerfeld_coefficient_mJ_per_K2_per_mol_of_atoms": 2.69, "density_g_per_cm3": 6.68, "volume_Å3_per_atom": 17.2, "magnetic_order": "ferromagnetic", "kind_of_order_is_decided_in_this_method": false, "net_moment_μB_per_formula_unit": 1.69, "formation_energy_with_spin_orbit_eV_per_atom": -1.271, "band_gap_with_spin_orbit_eV": 0.0, "states_at_fermi_level_with_spin_orbit_per_eV_per_atom": 1.14, "dimensions_of_bonding": 3, "is_polar": false, "nearest_neighbours_Å": {"Sc–C": 2.19, "Sc–O": 2.22, "Sc–Au": 3.12}, "neighbours": {"Sc": "1 C at 2.19 Å, 1 O at 2.22 Å (C–Sc–O 180°), 8 Sc (4 at 3.10 and 4 at 3.15 Å) and 4 Au at 3.12 Å", "Au": "12 Sc at 3.12 Å [cuboctahedron]", "C": "6 Sc at 2.19 Å [CSc₆ octahedron]", "O": "6 Sc at 2.22 Å [OSc₆ octahedron]"}, "lowest_mixture_of_other_formulas": [{"formula": "Sc2Au", "space_group": "Pnma", "share_of_atoms": 0.6, "formation_energy_eV_per_atom": -0.715, "structure_is_from": "the Materials Project"}, {"formula": "Sc2CO", "space_group": "I4_1/amd", "share_of_atoms": 0.4, "formation_energy_eV_per_atom": -2.146, "structure_is_from": "our own calculations"}], "energy_above_that_mixture_meV_per_atom": 40}, "notes_on_the_results": {"notes": ["The formation energy is relative to hcp Sc (ferromagnetic in r²SCAN, unlike the real metal; the moments lower that metal by about 40 meV per Sc atom), fcc Au, graphite and O₂ molecules.", "The magnetic order is undecided, since a rougher run with opposed spins, which are slight within the atomic spheres, ended near or below parallel spins and wasn't followed up. DFT often gives a metal weak moments that the real one lacks, so this one's may not be real."]}, "run_times": {"relaxation_and_ground_state": ["The learned potential PET-MAD, first guess at the structure, which DFT may not use (10 atoms): 18 s on 4 vCPUs (AMD EPYC).", "Our DFT code, r²SCAN single point, 9 runs (10 atoms): from 9 s (4×4×4 k-mesh, spin-polarised) to 23 s (7×7×7 k-mesh, spin-polarised, light settings) on 4 vCPUs (AMD EPYC), summing to 2.3 min.", "Our DFT code, r²SCAN single point, 3 runs (20 atoms, spin-polarised, light settings): from 15 s (216 k-points) to 27 s (256 k-points) on 16 vCPUs (AMD EPYC), summing to 59 s.", "Our DFT code, r²SCAN relaxation (10 atoms, 6×6×6 k-mesh, spin-polarised, 5 steps): 9 s on 16 vCPUs (AMD EPYC).", "Our DFT code, r²SCAN single point with band energies (10 atoms, 8×8×8 k-mesh, bands at 68 k-points, spin-polarised): 7 s on 16 vCPUs (AMD EPYC).", "Our DFT code, r²SCAN single point with density of states (10 atoms, 5×5×5 k-mesh, 10×10×10 k-mesh for the density of states, spin-polarised): 22 s on 4 vCPUs (AMD EPYC).", "Our DFT code, r²SCAN+SOC single point with density of states (10 atoms, 5×5×5 k-mesh, 10×10×10 k-mesh for the density of states): 27 s on 16 vCPUs (AMD EPYC).", "Together these used 39 vCPU-minutes."]}}